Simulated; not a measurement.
{"formula": "Ag4TiSe4", "space_group": "I-42m", "property": "relaxed structure and formation energy", "method": {"name": "r²SCAN+rVV10", "program": "dft", "known_error": "On compounds with a large volume per atom in our tests, it missed measured formation enthalpies by 0.06 eV per atom and volumes by 1.7% on average. Its competing phases and elements may have used any of our builds. Put on one zero, their energies agreed within 0.13 meV per atom in nine of ten, but about one magnetic run in fifty ended in another state."}, "notes": ["The hull is built from a list of measured and predicted phases of these elements, in the same method. Most of those were relaxed by a learned potential and then loosely by DFT, which in a few left the potential's cell as it was.", "In our tests the cohesive energies of 22 transition metals missed by 0.4 eV per atom on average, and a compound carries its elements' errors in proportion.", "A label such as Ag1 counts that element's sites, in the structure's order.", "The formation energy is relative to fcc Ag, ω-Ti (lower in r²SCAN+rVV10 than its usual form) and trigonal Se.", "Our list of phases has no other structure of this formula, so none was compared.", "r²SCAN+rVV10 puts Cu's and Ag's filled d levels too high, so such a compound's gap is typically 0.6 to 1.1 eV too narrow, and can close."], "caution": "Some of these results are doubtful; see the notes after them.", "values": {"formation_energy_eV_per_atom": -0.457, "energy_above_hull_meV_per_atom": 61, "cohesive_energy_eV_per_atom": 3.61, "band_gap_eV": 1.29, "gap_is_direct": false, "least_direct_gap_eV": 1.64, "density_g_per_cm3": 6.04, "volume_Å3_per_atom": 24.28, "magnetic_order": "none", "dimensions_of_bonding": 3, "is_polar": false, "nearest_neighbours_Å": {"Ti–Se": 2.44, "Ag–Se": 2.62}, "neighbours": {"Ag1": "4 Se at 2.62 Å and 2 Ti at 3.10 Å [AgSe₄ tetrahedron, angles 99 to 115°]", "Ag2": "4 Se at 2.64 Å and 1 Ti at 3.17 Å [AgSe₄, with angles of 97, 106 and 132°]", "Ti": "4 Se at 2.44 Å and 6 Ag (4 at 3.10 and 2 at 3.17 Å) [TiSe₄ tetrahedron]", "Se": "1 Ti at 2.44 Å and 4 Ag (2 at 2.62 and 2 at 2.64 Å)"}, "shortest_distances_of_other_pairs_Å": {"Ag–Ag": 3.99}, "lowest_mixture_of_other_formulas": [{"formula": "Ag2Se", "space_group": "P2_12_12_1", "share_of_atoms": 0.667, "formation_energy_eV_per_atom": -0.125, "structure_is_from": "the Materials Project"}, {"formula": "TiSe2", "space_group": "P-3m1", "share_of_atoms": 0.333, "formation_energy_eV_per_atom": -1.304, "structure_is_from": "the Materials Project"}], "energy_above_that_mixture_meV_per_atom": 61}, "structure": {"cell": {"a": 6.206, "c": 11.346}, "sites": [["Ag", "4c", 0, 0.5, 0], ["Ag", "4e", 0, 0, 0.2792], ["Ti", "2a", 0, 0, 0], ["Se", "8i", 0.226, 0.226, 0.1256]], "relaxed_in": "r²SCAN+rVV10", "before_relaxation": {"source": "a calculated one, made by putting other elements into a structure from the Materials Project or the Crystallography Open Database and relaxing it with the learned potential PET-OMat", "space_group": "I-42m", "cell": {"a": 6.206, "c": 12.026}, "sites": [["Ag", "4c", 0, 0.5, 0], ["Ag", "4e", 0, 0, 0.2625], ["Ti", "2a", 0, 0, 0], ["Se", "8i", 0.2297, 0.2297, 0.1206]]}}, "notes_on_the_results": {"notes": ["A learned potential took the relaxation's first steps, and DFT finished it. Its relaxation looked for no distortion of lower symmetry, except any that an order of spins or orbitals brings. A separate calculation of its harmonic phonons, in the same method, gave an imaginary mode. That may mean that the crystal would distort at 0 K. These values are for the structure as given.", "Through its 4 Se, Ag1 shares edges with 2 Ti, and corners with 12 Ag (Ag–Se–Ag 99 to 115°). Through its 4 Se, Ag2 shares an edge with 1 Ti, and corners with 12 Ag (Ag–Se–Ag 99 to 115°) and 2 Ti. Through its 4 Se, Ti shares edges with 6 Ag, and corners with 4 Ag.", "The relaxed crystal is itself among the listed phases, one from OQMD.", "No moments survive from a start with parallel spins.", "The band gap is indirect, from the zone-boundary point k = (0.5, 0.5, 0.5) to the zone-boundary point k = (0, 0, 1). The least direct gap lies at the zone-boundary point k = (0.5, 0.5, 0). Here k is in the reciprocal axes of the conventional cell."]}, "run_times": {"relaxation_and_ground_state": ["The learned potential PET-MAD, first guess at the structure, which DFT may not use (9 atoms): 21 s on 4 vCPUs (Intel Xeon).", "r²SCAN+rVV10 single point, 2 runs (9 atoms): 16 s (75 k-points, spin-polarised) and 16 s (200 k-points) on 4 vCPUs (AMD EPYC).", "r²SCAN+rVV10 relaxation (9 atoms, 75 k-points, 7 steps): 20 s on 4 vCPUs (AMD EPYC).", "r²SCAN+rVV10 single point with band energies, 2 runs (9 atoms, 75 k-points): 16 s (bands at 33 k-points) and 19 s (bands at 50 k-points) on 4 vCPUs (AMD EPYC).", "Together these used 7.2 vCPU-minutes."]}}